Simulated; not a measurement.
{"series": "The size of Ru on a site in metals", "what_changes": "the host", "about": "These values are gathered from the members' own records, and the series may have further members that aren't given here. A pair of members is compared in the methods that have both. The methods disagree on it if two put it in opposite orders, each by more than any stated margin, and it's otherwise too close to tell if one is within that margin. Signs are counted likewise. A percentage is null where the mean size is within the margin. Agreement between methods doesn't show that they're right.", "quantities": [{"quantity": "the relaxation volume, in Å³", "methods_and_checks": ["Plane-wave PAW DFT, from supercells' stresses, with each method on its own lattice. On about 4×4×4 k-points the main method (PBEsol, or RPBE in Fe, Co and Ni) missed 63 measured volumes of solutes and vacancies in elemental metals by just over 25% of their mean size on average, with every clear sign right, which narrowly fails a mark that was set beforehand. It was worst in iron and for both vacancies that were checked, whose contractions came out about twice the measured ones. No compound was checked. The series' departures from straight lines depend on the k-mesh, and are unsure."], "members": [{"member": "bcc Fe", "RPBE": 5.1, "PBEsol": 4.5}, {"member": "bcc Mo", "PBEsol": -1.8, "r²SCAN": -2.0, "RPBE": -1.8}, {"member": "bcc Nb", "PBEsol": -5.2, "r²SCAN": -5.7, "RPBE": -5.6}, {"member": "bcc Ta", "PBEsol": -5.2, "r²SCAN": -5.6, "RPBE": -5.6}, {"member": "bcc W", "PBEsol": -1.9, "r²SCAN": -1.9, "RPBE": -1.8}, {"member": "fcc Ag", "note": "In this host even 6×6×6 k-points leave a solute's relaxation volume somewhat uncertain.", "PBEsol": -3.6, "RPBE": -6.3}, {"member": "fcc Al", "PBEsol": -10.2, "r²SCAN": -7.8, "RPBE": -10.5}, {"member": "fcc Au", "PBEsol": -3.5, "r²SCAN": -2.3, "RPBE": -4.4}, {"member": "fcc Co", "RPBE": 3.7, "PBEsol": 4.1}, {"member": "fcc Cu", "PBEsol": 3.0, "r²SCAN": 3.1, "RPBE": 2.4}, {"member": "fcc Ir", "PBEsol": -0.8, "r²SCAN": -0.7, "RPBE": -0.8}, {"member": "fcc Ni", "RPBE": 3.8, "PBEsol": 3.9}, {"member": "fcc Pt", "PBEsol": -1.7, "RPBE": -2.0}, {"member": "fcc Rh", "PBEsol": -0.2, "r²SCAN": -0.2, "RPBE": -0.4}, {"member": "hcp Co", "RPBE": 3.7, "PBEsol": 3.2}, {"member": "hcp Ti", "PBEsol": -4.6, "r²SCAN": -4.7, "RPBE": -4.5}]}]}